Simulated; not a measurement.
{"formula": "RbGdSe2", "space_group": "P6_3/mmc", "property": "refractive index and optical absorption", "method": {"name": "r²SCAN+rVV10 by independent particles, moved to HSE06's gap, without excitons, local fields, phonons or spin–orbit coupling", "program": "dft", "known_error": "We have no test on magnets, and in our tests on 54 other crystals with direct gaps over 1.2 eV, it missed the refractive index measured below the gap by 3% on average."}, "notes": ["In a magnet one shift for all transitions is crude, and those within an ion's own shell, which colour many such crystals, are missing. r²SCAN+rVV10 misplaces the f levels of Gd, so the transitions from or to them are unreliable.", "The onsets share the error of HSE06's gap. In our tests on 150 semiconductors to which it gave 1 to 4 eV, HSE06 missed the measured gap by 0.3 eV on average, and was up to about 1 eV too narrow in ionic ones.", "The remaining notes are on the crystal's structure and ground state.", "The gap in r²SCAN+rVV10 is typically 20 to 30% too narrow, by our tests.", "r²SCAN+rVV10 can choose the wrong magnetic order, or give one to a crystal that really has none."], "caution": "Some of these results are doubtful; see the notes after them.", "values": {"refractive_index_at_long_wavelengths": 2.29, "electronic_permittivity": 5.22, "refractive_index_at_589_nm": 2.44, "refractive_index_at_589_nm_by_polarisation": {"across c": 2.49, "along c": 2.34}, "birefringence_at_long_wavelengths": 0.112, "birefringence_at_589_nm": 0.161, "abbe_number": 9.9, "onset_of_direct_absorption_at_1_per_μm_eV": 3.12, "onset_above_band_gap_eV": 0.33, "onset_of_direct_absorption_at_10_per_μm_eV": 3.44, "direct_absorption_at_589_nm_per_μm": 0, "efficiency_of_an_ideal_solar_cell_0.5_μm_thick_by_direct_absorption_percent": 4.2}, "structure": {"cell": {"a": 4.235, "c": 15.826}, "sites": [["Rb", "2c", "1/3", "2/3", 0.25], ["Gd", "2a", 0, 0, 0], ["Se", "4f", "1/3", "2/3", 0.5995]], "relaxed_in": "r²SCAN+rVV10", "starting_structure": "a calculated one from the Alexandria database"}, "ground_state": {"method": "r²SCAN+rVV10", "program": "dft", "energy_above_hull_meV_per_atom": 0, "magnetic_order": "antiferromagnetic"}, "notes_on_the_results": {"notes": ["Every transition is moved up by 0.46 eV, which makes the least direct gap 2.79 eV, as in HSE06. That is also its band gap.", "The transition across r²SCAN+rVV10's least direct gap is weak: its Kane energy 2|p|²/m is 0.25 eV, as a mean over polarisations (0.38 across c and 0.01 along c). That is summed over the 4 transitions within about 0.03 eV of the lowest. The first transition at that point whose mean Kane energy is 1 eV or more lies 0.63 eV higher.", "Direct absorption that is under 1 per μm, but can still matter in a thick piece, begins at the least direct gap of 2.79 eV.", "Some polarisation reaches 1 per μm at 2.91 eV, and at 3.30 eV all of them do, a spread of 0.39 eV. By axis, it is first reached at 3.05 eV across c and 3.30 eV along c.", "Up to 10 eV, the mean ε₂, smoothed by 0.1 eV, has peaks of 7.0 at 4.1 eV and 8.0 at 6.5 eV.", "Sunlight (AM1.5G) offers 3.2 mA/cm² above the band gap of 2.79 eV, of which a film 500 nm thick on a mirror, with no reflection at its front, absorbs 1.8. With only the radiative loss of a perfect absorber with that gap, a film's efficiency would be 4.2%.", "The order of its spins splits polarisations that the given structure makes alike, so the spread of the onsets is unsure, and the birefringence may owe something to that order."]}, "run_times": {"this_property": ["HSE06 single point with band energies (16 atoms, 18 k-points, bands at 7 k-points, spin-polarised): 1.9 min on 16 vCPUs (Intel Xeon).", "PBEsol+U single point (16 atoms, 6 k-points, spin-polarised): 11 s on 4 vCPUs (Intel Xeon).", "HSE06 single point (16 atoms, 18 k-points, spin-polarised): 28 s on 16 vCPUs (Intel Xeon).", "r²SCAN+rVV10 single point with independent-particle optics (16 atoms, 150 k-points, 252 bands, k·p interpolation between the k-points, spin-polarised): 4.6 min on 16 vCPUs (Intel Xeon).", "r²SCAN+rVV10 single point with independent-particle optics (16 atoms, 150 k-points, 1 k-point for the optics, 79 empty bands, spin-polarised): 1.9 min on 16 vCPUs (Intel Xeon).", "Together these used 2.4 vCPU-hours."]}}